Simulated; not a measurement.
{"formula": "LiYMo3O8", "space_group": "P3m1", "property": "electronic permittivity and Born charges", "method": {"name": "HSE06 perturbation theory, with the ions held, on the structure from r²SCAN+U (U = 2.7 eV on Mo), in its magnetic order and averaged over that order's domains", "program": "our DFT code", "known_error": "In our tests of HSE06 on 15 magnetic insulators, beside four in which it gave no value or didn't finish, the electronic permittivity was typically 6% from the measured one, and no crystal's mean error was much over 10%, except in two compounds of Eu, whose values were 20 and 51% too high, but no tested crystal had a moment on a 4d or 5d metal."}, "notes": ["The indices and the reflectance, at normal incidence, hold well below the gap and above the vibrations, and the polarisability is by Clausius and Mossotti's relation. A single permittivity is a mean over directions, and the single index and the reflectance follow from the mean electronic permittivity. The principal indices are listed lowest first, and the birefringence is their spread.", "Tensors have x along a and y in the plane of a and b, and a Born tensor is that of the atom at its site's listed position, with a row for each direction of the field. An element's sites are numbered in the structure's order.", "The structure's stability wasn't tested in HSE06.", "The remaining notes are on the crystal's structure and ground state.", "In r²SCAN+U, our DFT code puts Mo₂O₃, of which our lists have no measured sample, 0.2 eV per Mo below a mixture of Mo and MoO₂, with the metal at its fitted energy. VASP, whose U acts on other orbitals, puts it 0.1 eV above. So the energy of a reaction in which trivalent Mo changes its valence is unsure by a few tenths of an eV per Mo, which can bear on the energy above the hull.", "The gap in r²SCAN+U may be too narrow, but a U on Mo or W can also open a gap in a crystal that is really a metal.", "r²SCAN+U can choose the wrong magnetic order, or give one to a crystal that really has none."], "caution": "Some of these results are doubtful; see the notes after them.", "structure": {"cell": {"a": 6.094, "c": 4.976}, "sites": [["Li", "1a", 0, 0, 0], ["Y", "1b", "1/3", "2/3", 0.0587], ["Mo", "3d", 0.829, 0.171, 0.563], ["O", "1a", 0, 0, 0.3525], ["O", "1c", "2/3", "1/3", 0.7939], ["O", "3d", 0.1529, 0.8471, 0.7958], ["O", "3d", 0.5035, 0.4965, 0.3552]], "relaxed_in": "r²SCAN+U (U = 2.7 eV on Mo)", "starting_structure": "a calculated one from the Materials Project"}, "values": {"electronic_permittivity": 5.11, "refractive_index": 2.26, "principal_refractive_indices": [1.894, 2.424, 2.424], "birefringence": 0.53, "reflectance_below_the_gap": 0.15, "electronic_polarisability_Å3_per_formula_unit": 22.1, "electronic_permittivity_tensor": [[5.87, 0, 0], [0, 5.87, 0], [0, 0, 3.59]], "born_charges_e": [{"site": "Li", "mean": 0.96, "tensor": [[0.76, 0, 0], [0, 0.76, 0], [0, 0, 1.36]]}, {"site": "Y", "mean": 4.56, "tensor": [[4.25, 0, 0], [0, 4.25, 0], [0, 0, 5.18]]}, {"site": "Mo", "mean": 4.47, "tensor": [[5.7, -0.42, 1.34], [-0.42, 5.22, -0.77], [0.76, -0.44, 2.5]]}, {"site": "O1", "mean": -2.36, "tensor": [[-2.85, 0, 0], [0, -2.85, 0], [0, 0, -1.39]]}, {"site": "O2", "mean": -1.79, "tensor": [[-2.14, 0, 0], [0, -2.14, 0], [0, 0, -1.08]]}, {"site": "O3", "mean": -2.55, "tensor": [[-2.47, -0.6, -0.55], [-0.6, -3.16, 0.32], [-0.67, 0.39, -2.03]]}, {"site": "O4", "mean": -2.38, "tensor": [[-2.41, -0.41, -0.76], [-0.41, -2.89, 0.44], [-0.82, 0.47, -1.83]]}]}, "ground_state": {"method": "r²SCAN+U", "program": "our DFT code", "energy_above_hull_meV_per_atom": 83, "magnetic_order": "antiferromagnetic", "kind_of_order_is_decided_in_this_method": false}, "notes_on_the_results": {"notes": ["Where the gap without exact exchange is narrow or closed, as it is here, HSE06's electronic permittivity can be far off.", "The remaining notes are on the crystal's structure and ground state.", "Started from a learned potential's guess instead, DFT relaxes the crystal into another form, with space group P3m1 and 11.54 Å³ per atom, which is 3 meV per atom lower.", "In its magnetic order, a distortion strains the crystal by up to 0.9% and shifts atoms by up to 0.06 Å, which is averaged out in the structure that is given.", "A U works against bonds between atoms of Mo or W, and favours moments in their place. In this crystal, atoms of Mo or W have moments, and their polyhedra share edges or faces. Not all such neighbours really bond. But if these do, their moments, their couplings and the gap may be false, and a form with shorter bonds may be more stable. An oxide may also seem much more stable than it is: of 36 with such moments, the U lowered the energy above the hull in 28, and by over 100 meV per atom in 11."]}, "run_times": {"this_property": ["Our DFT code, HSE06 single point (26 atoms, 24 k-points, spin-polarised): 8.7 min on 16 vCPUs (AMD EPYC).", "Our DFT code, HSE06 DFPT permittivity and Born charges with their ground state (26 atoms, 24 k-points, further k-points of its own for the field's response, spin-polarised): 14 min on 32 vCPUs (Intel Xeon).", "Together these used 9.9 vCPU-hours."]}}